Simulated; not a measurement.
{"formula": "V5Ge3", "space_group": "P6_3/mcm", "property": "electron–phonon coupling and superconductivity", "method": {"name": "An attempt at harmonic phonons and their coupling to the electrons by linear response in r²SCAN, without spin–orbit coupling", "program": "dft", "known_error": "In our tests, several metals that have been made had an imaginary phonon in PBEsol, and of the 48 that didn't, three had one in r²SCAN."}, "notes": ["The run wasn't on the structure given, but on the one to which it relaxes again in r²SCAN without moments.", "The remaining notes are on the crystal's structure and ground state.", "A real form can lie above another if it is made at high pressure or temperature. DFT can also misrank two forms, as r²SCAN puts rutile above anatase, and hcp Co above bcc.", "r²SCAN can give a metal moments that are too large, or that the real one lacks, and can choose the wrong order."], "caution": "The crystal's structure or ground state is in some doubt; see the notes after the results.", "structure": {"cell": {"a": 7.296, "c": 4.973}, "sites": [["V", "4d", "1/3", "2/3", 0], ["V", "6g", 0.2503, 0, 0.25], ["Ge", "6g", 0.6103, 0, 0.25]], "relaxed_in": "r²SCAN", "starting_structure": "a calculated one from the Materials Project"}, "values": {"electron_phonon_coupling_lambda": null, "superconducting_temperature_K": null}, "ground_state": {"method": "r²SCAN", "program": "dft", "energy_above_hull_meV_per_atom": 39, "magnetic_order": "ferrimagnetic"}, "notes_on_the_results": {"notes": ["No value is given. The ground state has moments, which a run in PBEsol didn't keep, and this calculation is of the crystal without them.", "In r²SCAN it has an imaginary harmonic phonon, of 17.2i meV at Γ. The crystal may distort, or be held by its atoms' own motion, or the functional may be wrong. In that phonon, V has 90% of the atoms' mean square displacement. That displacement is 99% in the plane of a and b. Of the mean square motion between V and its nearest neighbours (Ge and V), 15% is along the bonds and the rest across them.", "The remaining notes are on the crystal's structure and ground state.", "The crystal lies 39 meV per atom above another structure of this formula, one from the Materials Project in space group I4/mcm.", "A non-collinear magnetic order, of which none was calculated, is likely to be lower.", "In its magnetic order, a distortion strains the crystal by up to 0.6% and shifts atoms by up to 0.03 Å, which is averaged out in the structure that is given."]}, "run_times": {"this_property": ["r²SCAN single point, 2 runs (16 atoms): 10 s (80 k-points) and 27 s (490 k-points) on 4 vCPUs (AMD EPYC).", "r²SCAN relaxation (16 atoms, 200 k-points, 7 steps): 12 s on 16 vCPUs (AMD EPYC).", "r²SCAN DFPT electron–phonon coupling with its ground state, Boltzmann resistivity and Eliashberg equations, stopped early after an imaginary phonon (16 atoms, 96 k-points, 12-point q-mesh): 5.2 min on 60 vCPUs (Intel Xeon).", "Together these used 5.3 vCPU-hours."]}}